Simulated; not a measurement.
{"formula": "K2Cr2HAsO10", "space_group": "P3_2", "property": "Bader charges", "method": {"name": "r²SCAN, with Bader's analysis of the density", "program": "our DFT code", "known_error": "In our tests on over 100 crystals, our DFT code's and VASP's mean charges of an element differed by 0.01 e in the median, and by about 0.3 e at most, in perchlorates, where our DFT code's match a calculation with all the electrons."}, "notes": ["Sites are numbered by element in the order of the structure's list, and are given only where an element's atoms differ by 0.05 e or more.", "A Bader charge is not an oxidation state: in a salt it's usually smaller, and in an alloy it also counts how the atoms share the space.", "Our own script averages the atoms' charges, and gives any maximum of the density on a bond between two like atoms of a non-metal or metalloid to those atoms.", "The remaining notes are on the crystal's structure and ground state.", "In a chromate or an alkali metal's vanadate, the gap in r²SCAN can be too wide, as four were by 15 to 23% in our tests."], "values": {"mean_charges_e": {"K": 0.9, "Cr": 2.17, "H": 0.67, "As": 2.84, "O": -0.97}, "charges_of_unlike_sites_e": {"O1": -1.22, "O2": -0.83, "O3": -1.19, "O4": -0.83, "O5": -1.16, "O6": -0.81, "O7": -1.16, "O8": -0.81, "O9": -0.83, "O10": -0.82}, "mean_basin_volumes_Å3": {"K": 19.4, "Cr": 7.5, "H": 1.3, "As": 8.0, "O": 18.5}}, "structure": {"cell": {"a": 7.715, "c": 14.454}, "sites": [["K", "3a", 0.0018, 0.3888, 0], ["K", "3a", 0.461, 0.0093, 0.8278], ["Cr", "3a", 0.0093, 0.4259, 0.7577], ["Cr", "3a", 0.4295, 0.014, 0.5737], ["H", "3a", 0.0354, 0.0568, 0.4507], ["As", "3a", 0.0214, 0.8841, 0.9783], ["O", "3a", 0.0587, 0.0337, 0.3834], ["O", "3a", 0.0881, 0.5962, 0.3131], ["O", "3a", 0.1105, 0.0029, 0.8809], ["O", "3a", 0.1435, 0.6185, 0.8205], ["O", "3a", 0.177, 0.3595, 0.6987], ["O", "3a", 0.1499, 0.3901, 0.184], ["O", "3a", 0.352, 0.1669, 0.6387], ["O", "3a", 0.3802, 0.1373, 0.1558], ["O", "3a", 0.531, 0.4165, 0.3479], ["O", "3a", 0.554, 0.3994, 0.8356]], "relaxed_in": "r²SCAN", "starting_structure": "a measured one from the Crystallography Open Database"}, "ground_state": {"method": "r²SCAN", "program": "our DFT code", "energy_above_hull_meV_per_atom": 7, "magnetic_order": "none"}, "run_times": {"this_property": ["Our DFT code, r²SCAN single point with Bader charges (48 atoms, 75 k-points): 41 s on 16 vCPUs (AMD EPYC)."]}}